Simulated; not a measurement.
{"formula": "Mn2Pt3Cu", "space_group": "Pmmm", "property": "electric field gradients and quadrupole couplings", "method": {"name": "r²SCAN", "program": "dft", "known_error": "These runs use the DFT code's usual PAW data, as the ground state did."}, "notes": ["The gradients are for atoms at rest. Vzz is the tensor's principal value of largest size. A coupling is the size of eQVzz/h, for the isotope's tabulated quadrupole moment Q (Stone, IAEA, INDC(NDS)-0833, 2021). A site's number counts its element's sites in the structure's order.", "Spin–orbit coupling is left out, which can move the gradients at and beside Pt. In our tests it moved some heavy elements' by next to nothing, and Bi's in Bi₂Se₃ by over half.", "The gradients are those of the magnetic state, whose order, uneven filling of the orbitals or slight distortion can give a site a gradient or an asymmetry that the structure's symmetry forbids. Where it makes a site's atoms differ, the largest is given. An NQR line leaves out the hyperfine field of that order, which would split it.", "The remaining notes are on the crystal's structure and ground state.", "r²SCAN can give a metal moments that are too large, or that the real one lacks, and can choose the wrong order.", "r²SCAN's large moments on Mn made several metals' volumes over 5% too large in our tests."], "caution": "Some of these results are doubtful; see the notes after them.", "values": {"sites": {"Mn": {"Vzz_1e21_V_per_m2": -1.96, "asymmetry": 0.28, "isotope": "55Mn", "quadrupole_coupling_size_MHz": 15.6, "highest_NQR_line_MHz": 4.61}, "Pt1": {"Vzz_1e21_V_per_m2": 12.3, "asymmetry": 0.04, "Vzz_axis": "along b"}, "Pt2": {"Vzz_1e21_V_per_m2": 8.29, "asymmetry": 0.2, "Vzz_axis": "along b"}, "Cu": {"Vzz_1e21_V_per_m2": 1.08, "asymmetry": 0.57, "isotope": "63Cu", "quadrupole_coupling_size_MHz": 5.72, "highest_NQR_line_MHz": 3.01}}}, "structure": {"cell": {"a": 2.806, "b": 3.65, "c": 8.369}, "sites": [["Mn", "2q", 0, 0, 0.1735], ["Pt", "1f", 0.5, 0.5, 0], ["Pt", "2t", 0.5, 0.5, 0.3363], ["Cu", "1c", 0, 0, 0.5]], "relaxed_in": "r²SCAN", "starting_structure": "a calculated one from the Alexandria database"}, "ground_state": {"method": "r²SCAN", "program": "dft", "energy_above_hull_meV_per_atom": 0, "magnetic_order": "antiferromagnetic"}, "notes_on_the_results": {"notes": ["By Löwdin's projections in the DFT code, Pt1's d orbitals hold 9.15 electrons, and dxy + dx²−y² − (dxz + dyz)/2 − dz² is −0.08, with z along the axis of Vzz; Pt2's d orbitals hold 9.14 electrons, and dxy + dx²−y² − (dxz + dyz)/2 − dz² is −0.09, with z along the axis of Vzz. These counts move charge from anions to cations, so they compare only between sites with like neighbours, and to about 0.03 electron. A positive imbalance makes Vzz more positive, but uneven p orbitals, which aren't counted, often outweigh it.", "The gradient at Pt1 and Pt2 is what is left of large parts that cancel.", "At Mn and Cu, a coarser mesh of k-points may change the gradient by up to a quarter, or by 0.04 × 10²¹ V/m² where it is small.", "We haven't compared a gradient at Pt1 and Pt2 with measurement, so the known error doesn't cover it.", "The remaining notes are on the crystal's structure and ground state.", "The crystal's relaxation began in space group P4/mmm with 6 atoms in the primitive cell, and didn't keep that symmetry."]}, "run_times": {"this_property": ["r²SCAN single point with electric field gradients (12 atoms, 1,080 k-points, spin-polarised): 98 s on 16 vCPUs (Intel Xeon).", "r²SCAN single point with electric field gradients on a coarser k-mesh as a check (12 atoms, 486 k-points, spin-polarised): 2.0 min on 4 vCPUs (Intel Xeon).", "r²SCAN single point (12 atoms, 512 k-points, spin-polarised): 39 s on 16 vCPUs (AMD EPYC).", "Together these used 45 vCPU-minutes."]}}